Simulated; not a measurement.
{"formula": "W18O49", "space_group": "P2/m", "property": "relaxed structure and ground state", "method": {"name": "MS2", "program": "VASP 6.6.1", "in_general": "The crystal is relaxed with density functional theory in VASP, a plane-wave PAW code, using MS2, a meta-GGA functional, with spin. DFT starts from a learned potential's guess (PET-MAD or PET-OMat) where that lies near the starting structure, and from the starting structure too where the guess goes far. A few collinear magnetic orders are tried wherever a moment survives, and the relaxation keeps the starting symmetry unless such an order lowers it. All this is at 0 K, for perfectly ordered crystals, without zero-point energy, spin–orbit coupling, a Hubbard U or long-range dispersion forces. VASP gives the energies, forces and stresses, and our own optimiser moves the atoms and the cell, with the stress corrected for the finite cutoff. In our tests, runs on one structure settled in states up to 0.17 eV per atom apart, and volumes were up to 8% too small.", "caveats": ["This is the oxide that is also written WO₂.₇₂."]}, "structure": {"cell": {"a": 14.047, "b": 3.784, "c": 17.713, "beta": 110.62}, "sites": [["W", "2m", 0.0244, 0, 0.7759], ["W", "2m", 0.0704, 0, 0.5723], ["W", "2m", 0.1245, 0, 0.0864], ["W", "2m", 0.2005, 0, 0.4136], ["W", "2m", 0.2456, 0, 0.7556], ["W", "2m", 0.2846, 0, 0.9527], ["W", "2m", 0.353, 0, 0.2787], ["W", "2m", 0.3677, 0, 0.6276], ["W", "2m", 0.4939, 0, 0.8582], ["O", "1a", 0, 0, 0], ["O", "2m", 0.0357, 0, 0.1495], ["O", "2m", 0.0843, 0, 0.4629], ["O", "2m", 0.0919, 0, 0.3126], ["O", "2m", 0.0967, 0, 0.6934], ["O", "2m", 0.175, 0, 0.8407], ["O", "2m", 0.2062, 0, 0.0155], ["O", "2m", 0.2346, 0, 0.1874], ["O", "2m", 0.2245, 0, 0.6359], ["O", "2m", 0.291, 0, 0.3579], ["O", "2m", 0.3042, 0, 0.5176], ["O", "2m", 0.3547, 0, 0.8685], ["O", "2m", 0.382, 0, 0.7448], ["O", "2m", 0.4187, 0, 0.1944], ["O", "2m", 0.4124, 0, 0.0352], ["O", "2m", 0.4954, 0, 0.3525], ["O", "2n", 0.0324, 0.5, 0.7772], ["O", "2n", 0.0727, 0.5, 0.5754], ["O", "2n", 0.1274, 0.5, 0.0864], ["O", "2n", 0.1971, 0.5, 0.4166], ["O", "2n", 0.2456, 0.5, 0.7567], ["O", "2n", 0.2843, 0.5, 0.9483], ["O", "2n", 0.3571, 0.5, 0.2806], ["O", "2n", 0.3652, 0.5, 0.6301], ["O", "2n", 0.4868, 0.5, 0.8605]], "relaxed_in": "MS2", "starting_structure": "a calculated one from the Materials Project", "before_relaxation": {"space_group": "P2/m", "cell": {"a": 14.199, "b": 3.859, "c": 18.287, "beta": 109.71}, "sites": [["W", "2m", 0.0254, 0, 0.7766], ["W", "2m", 0.083, 0, 0.5834], ["W", "2m", 0.1252, 0, 0.0849], ["W", "2m", 0.1921, 0, 0.4176], ["W", "2m", 0.2537, 0, 0.7605], ["W", "2m", 0.2865, 0, 0.9506], ["W", "2m", 0.3449, 0, 0.2797], ["W", "2m", 0.3725, 0, 0.6277], ["W", "2m", 0.4998, 0, 0.8568], ["O", "1a", 0, 0, 0], ["O", "2m", 0.0289, 0, 0.146], ["O", "2m", 0.0738, 0, 0.4687], ["O", "2m", 0.0862, 0, 0.312], ["O", "2m", 0.105, 0, 0.6998], ["O", "2m", 0.1756, 0, 0.8413], ["O", "2m", 0.2067, 0, 0.0231], ["O", "2m", 0.2267, 0, 0.1898], ["O", "2m", 0.2336, 0, 0.6398], ["O", "2m", 0.2896, 0, 0.3589], ["O", "2m", 0.3081, 0, 0.5215], ["O", "2m", 0.3619, 0, 0.8711], ["O", "2m", 0.3891, 0, 0.7455], ["O", "2m", 0.4115, 0, 0.1961], ["O", "2m", 0.4145, 0, 0.0414], ["O", "2m", 0.4882, 0, 0.3512], ["O", "2n", 0.0338, 0.5, 0.7772], ["O", "2n", 0.0812, 0.5, 0.5835], ["O", "2n", 0.1251, 0.5, 0.0878], ["O", "2n", 0.1899, 0.5, 0.4208], ["O", "2n", 0.2527, 0.5, 0.7606], ["O", "2n", 0.2853, 0.5, 0.9495], ["O", "2n", 0.3498, 0.5, 0.2793], ["O", "2n", 0.3721, 0.5, 0.6322], ["O", "2n", 0.4906, 0.5, 0.8563]]}}, "values": {"volume_Å3_per_atom": 13.15, "density_g_per_cm3": 7.71, "formation_energy_eV_per_atom": -2.122, "band_gap_eV": 0.0, "magnetic_order": "none"}, "measured": ["Measured at an unlisted temperature: a = 14.028 Å, b = 3.783 Å, c = 17.704 Å and β = 110.59° (Lamire et al., Revue de Chimie Minerale 24, 369, 1987; COD 1001678). The relaxed volume is 0.2% larger. In the measured cell, the relaxed fractional coordinates put every atom within 0.05 Å of its measured place."], "notes_on_the_results": {"notes": ["Relaxed W₁₈O₄₉: space group P2/m, 67 atoms in the primitive cell, 13.15 Å³ per atom, 7.71 g/cm³", "Neighbours: W1, W3, W4, W6, W7, W8 and W9 have 6 O at 1.78 to 2.11 Å [WO₆ octahedron, uneven bonds, angles 70 to 107°]. W2 has 6 O at 1.89 to 2.06 Å and 1 W at 2.63 Å [WO₆ octahedron, angles 70 to 99°]. W5 has 7 O at 1.89 to 2.07 Å [WO₇ pentagonal bipyramid]. O1, O2, O4, O7, O8, O10, O11, O15, O17, O18, O19, O20, O21, O22, O23, O24 and O25 have 2 W at 1.80 to 1.98 Å (157 to 180° apart). O3, O5, O6, O9 and O12 have 3 W at 1.99 to 2.11 Å. O13 has 3 W (1 at 1.99, 1 at 2.01 and 1 at 2.07 Å). O14 has 2 W at 1.78 and 2.01 Å (165° apart). O16 has 2 W at 1.83 and 1.97 Å (152° apart).", "DFT ends in this structure both from the starting structure and from a learned potential's guess.", "Formation energy: −2.122 eV per atom, from bcc W (space group Im-3m) and O₂ molecules.", "Magnetism: no moments. No lower state came from starting with parallel or opposed spins. A doubled cell would be over our limit of 80 atoms, and so spins that are one cell apart couldn't be opposed, as in W–W pairs at 3.78 Å. Moments that survive only when those are opposed would have been missed.", "Band gap (MS2): none, so it is a metal. Its Fermi level lies about 1.1 eV above a gap of about 0.9 eV, with 10 electrons between them for every 67 atoms. The density of states at the Fermi level, averaged over about 0.1 eV, is 0.18 per eV per atom."]}, "run_times": {"this_calculation": ["The learned potential PET-MAD, first guess at the structure, which DFT may not use (67 atoms): 29 s on 4 vCPUs (Intel Xeon).", "VASP, MS2 single point, 10 runs (67 atoms, light settings): from 18 min (6 k-points, spin-polarised) to 1.7 h (21 k-points, spin-polarised) on 16 vCPUs, summing to 8.7 h.", "VASP, MS2 single point (67 atoms, 64 k-points): 1.7 h on 32 vCPUs (AMD EPYC).", "The learned potential PET-OMat, finite-difference Hessian to precondition DFT's relaxation, 4 runs (67 atoms): 24 to 35 s each on 4 vCPUs, summing to 1.9 min.", "VASP, MS2 relaxation, 4 runs (67 atoms): from 4.1 h (24 k-points, 10 steps) to 6.8 h (12 k-points, spin-polarised, 9 steps) on 32 vCPUs (AMD EPYC), summing to 23 h.", "VASP, MS2 single point with band energies (67 atoms, 64 k-points, bands at 57 k-points): 2.6 h on 32 vCPUs (AMD EPYC).", "Together these used 1008 vCPU-hours."]}}